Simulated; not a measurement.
{"formula": "YCoGa", "space_group": "Pnma", "property": "relaxed structure and formation energy", "method": {"name": "r²SCAN", "program": "dft", "known_error": "On magnetic metals in our tests, it missed measured formation enthalpies by 0.08 eV per atom and volumes by 2% on average."}, "notes": ["The hull is built from a list of measured and predicted phases of these elements, in the same method. Most of those were relaxed by a learned potential and then loosely by DFT, which in a few left the potential's cell as it was.", "In our tests the cohesive energies of 22 transition metals missed by 0.4 eV per atom on average, and a compound carries its elements' errors in proportion.", "The states at the Fermi level are averaged over about 0.1 eV.", "r²SCAN puts the magnetic metals Cr, Fe and Co too low in energy beside many of their compounds, so one that has been made can seem unstable, most of all where that element is among its competing phases. In our tests, the formation energies of CoSb, Co₂P, Zr₂Co, HfCo₂, FeGe, FeSi and Cr₃Si lay about 0.1 to 0.2 eV per atom above measured ones, but those of Pt's alloys with Cr or Fe (CrPt₃, FePt, FePt₃ and Fe₃Pt) lay about as far below.", "A non-collinear magnetic order, of which none was calculated, may be lower.", "r²SCAN can give a metal moments that are too large, or that the real one lacks, and can choose the wrong order."], "caution": "Some of these results are doubtful; see the notes after them.", "values": {"formation_energy_eV_per_atom": -0.457, "energy_above_hull_meV_per_atom": 52, "cohesive_energy_eV_per_atom": 4.35, "band_gap_eV": 0.0, "states_at_fermi_level_per_eV_per_atom": 0.59, "unenhanced_sommerfeld_coefficient_mJ_per_K2_per_mol_of_atoms": 1.39, "density_g_per_cm3": 6.62, "volume_Å3_per_atom": 18.19, "magnetic_order": "antiferromagnetic", "kind_of_order_is_decided_in_this_method": true, "net_moment_μB_per_formula_unit": 0.0, "dimensions_of_bonding": 3, "is_polar": false, "nearest_neighbours_Å": {"Co–Ga": 2.47, "Y–Co": 2.87}, "neighbours": {"Y": "6 Co (4 at 2.87 to 2.97 and 2 at 3.54 Å), 6 Ga at 3.03 to 3.13 Å and 4 Y (2 at 3.48 and 2 at 3.68 Å)", "Co": "4 Ga (1 at 2.47 and 3 at 2.53 Å), 6 Y (4 at 2.87 to 2.97 and 2 at 3.54 Å) and 2 Co at 3.30 Å", "Ga": "4 Co (1 at 2.47 and 3 at 2.53 Å) and 6 Y at 3.03 to 3.13 Å"}, "shortest_distances_of_other_pairs_Å": {"Ga–Ga": 3.84}, "lowest_mixture_of_other_formulas": [{"formula": "YGa", "space_group": "Cmcm", "share_of_atoms": 0.667, "formation_energy_eV_per_atom": -0.764, "structure_is_from": "the Materials Project"}, {"formula": "Co", "share_of_atoms": 0.333}], "energy_above_that_mixture_meV_per_atom": 52}, "structure": {"cell": {"a": 7.214, "b": 4.419, "c": 6.848}, "sites": [["Y", "4c", 0.0207, 0.25, 0.1954], ["Co", "4c", 0.3447, 0.25, 0.9284], ["Ga", "4c", 0.1937, 0.25, 0.6041]], "relaxed_in": "r²SCAN", "before_relaxation": {"source": "a calculated one from the Materials Project", "space_group": "Pnma", "cell": {"a": 6.862, "b": 4.228, "c": 7.375}, "sites": [["Y", "4c", 0.0166, 0.25, 0.1909], ["Co", "4c", 0.2977, 0.25, 0.8996], ["Ga", "4c", 0.1732, 0.25, 0.5781]]}}, "notes_on_the_results": {"notes": ["DFT reaches this structure both by itself and after a learned potential has taken the relaxation's first steps. No distortion of lower symmetry was looked for, except any that an order of spins or orbitals brings, so the crystal may be unstable against one.", "The formation energy is relative to hcp Y (ferromagnetic in r²SCAN, unlike the real metal; the moments lower it by about 40 meV per atom), ferromagnetic fcc Co (lower in r²SCAN than its usual form) and α-Ga.", "Learned potentials relaxed some other structures of this formula and put them higher, and DFT didn't calculate them, so one may still be lower. The nearest is in space group C2/m, and is estimated to lie about 40 meV per atom higher.", "The relaxed crystal is itself among the listed phases, one from the Materials Project, and the Materials Project or the COD lists a sample in its space group."]}, "run_times": {"relaxation_and_ground_state": ["r²SCAN single point, 3 runs (12 atoms): from 14 s (192 k-points, light settings) to 55 s (48 k-points, spin-polarised) on 4 vCPUs (AMD EPYC), summing to 1.9 min.", "r²SCAN single point, 21 runs (spin-polarised): from 17 s (12 atoms, 192 k-points, light settings) to 87 s (12 atoms, 400 k-points) on 16 vCPUs, summing to 13 min.", "r²SCAN relaxation, 5 runs (12 atoms, spin-polarised): from 29 s (72 k-points, 2 steps) to 4.0 min (180 k-points, 7 steps) on 16 vCPUs (AMD EPYC), summing to 13 min.", "r²SCAN single point with band energies (12 atoms, 400 k-points, bands at 294 k-points, spin-polarised): 1.9 min on 16 vCPUs (AMD EPYC).", "Together these used 7.5 vCPU-hours."]}}